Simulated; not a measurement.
{"formula": "Ca4LaIn5", "space_group": "P4/mmm", "property": "orbital make-up of the electronic states", "method": {"name": "r²SCAN, with Löwdin's projections of the states", "program": "our DFT code", "known_error": "In our tests on 61 crystals, our DFT code and VASP agreed within 0.05 eV on a centre and 1 point on a share nine times in ten, but another choice of orbitals often changes a share by 10 to 60% of itself, and typically moves a centre by 0.1 eV, or by 0.3 for an early metal's d and 0.7 for a metal's p."}, "notes": ["Our DFT code projects the states on free atoms' orbitals, made orthogonal by Löwdin's method, and our own script averages over energy, so counts and shares are approximate.", "A shell's centre is the mean energy of the middle 80% of its filled states, over all its element's atoms, and its marks are the means around their 10% and 90% points. Its count includes its share of the bonds, so a formally empty shell has one too.", "Energies are from the Fermi level, and states are counted down to −12 eV, or −17 for La 5d, In 5s and In 5p. A shell may have gaps between its marks, so its centre is a mean and needn't be a level. Weight in a distant band can pull a mark far out, and the centre too.", "Densities of states are of both spins, and are converged to about 5%, except beside narrow peaks and in dips. Those at the Fermi level are averaged over about 0.1 eV, so beside a steep edge they take in its tail.", "The rest of the states lies in shells that aren't named, such as most elements' outer s, or in no orbital, as between the atoms. Most metals' empty p shells aren't projected on, so their neighbours' counts and shares take in part of that weight.", "The empty d shell of Ca is projected on for the shares, and not for the counts.", "The d shells of Ca and La are wide enough to take in part of the neighbours' states, so their weight in the filled states and at the Fermi level can be too high.", "The f shell of La is empty in the free atom, so its count is mixed in from other states, and its weight in the filled states and at the Fermi level depends much on the projection.", "These states are calculated without spin–orbit coupling, which would split In 5p."], "structure": {"cell": {"a": 3.852, "c": 19.42}, "sites": [["Ca", "2g", 0, 0, 0.2055], ["Ca", "2g", 0, 0, 0.4014], ["La", "1a", 0, 0, 0], ["In", "1d", 0.5, 0.5, 0.5], ["In", "2h", 0.5, 0.5, 0.1074], ["In", "2h", 0.5, 0.5, 0.3027]], "relaxed_in": "r²SCAN", "starting_structure": "a calculated one from the Alexandria database"}, "values": {"filled_shells": {"La 5d": {"electrons_per_atom": 2.2, "centre_eV": -1.76, "lower_mark_eV": -5.3, "upper_mark_eV": -0.2}, "La 4f": {"electrons_per_atom": 0.1, "centre_eV": -0.96, "lower_mark_eV": -3.3, "upper_mark_eV": -0.1}, "In 5s": {"electrons_per_atom": 1.5, "centre_eV": -5.31, "lower_mark_eV": -6.6, "upper_mark_eV": -2.6}, "In 5p": {"electrons_per_atom": 2.6, "centre_eV": -1.55, "lower_mark_eV": -4.2, "upper_mark_eV": -0.4}}, "states_at_the_fermi_level_per_eV_per_atom": 0.49, "mean_states_per_eV_per_atom_in_ranges_from_the_fermi_level": {"−1.5 to 0 eV": 0.62, "−0.3 to 0 eV": 0.57, "0 to 0.3 eV": 0.45, "0 to 1.5 eV": 0.6}, "shares_at_the_fermi_level_percent": {"In 5p": 47, "Ca 3d": 26, "La 5d": 17, "In 5s": 4, "La 4f": 2, "the rest": 4}, "states_at_the_fermi_level_per_eV_per_atom_of_its_element": {"Ca 3d": 0.32, "La 5d": 0.82, "La 4f": 0.091, "In 5s": 0.042, "In 5p": 0.46}}, "ground_state": {"method": "r²SCAN", "program": "our DFT code", "energy_above_hull_meV_per_atom": 10, "magnetic_order": "none"}, "notes_on_the_results": {"notes": ["Within 1.5 eV of the Fermi level the density of states, per eV and atom and averaged over about 0.1 eV, is highest (1.06) at the upper end of that range. Within 1.5 eV of the Fermi level it is lowest (0.41) at +0.65 eV."]}, "run_times": {"this_property": ["Our DFT code, r²SCAN single point with density of states, 2 runs (10 atoms, 243 k-points, 1,156-point k-mesh for the density of states): 20 to 22 s each on 16 vCPUs (AMD EPYC).", "Of these, the runs added for the analysis of the shells (methods run: r²SCAN) used 5.3 vCPU-minutes.", "Of these, the runs added for the analysis of the Fermi level (methods run: r²SCAN) used 5.9 vCPU-minutes.", "A calculation may also rest on runs that weren't added for it."]}}